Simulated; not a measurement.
{"formula": "Rh2Pt8Zn", "space_group": "C2/m", "property": "Bader charges", "method": {"name": "r²SCAN, with Bader's analysis of the density", "program": "our DFT code", "known_error": "In our tests on over 100 crystals, our DFT code's and VASP's mean charges of an element differed by 0.01 e in the median, and by about 0.3 e at most, in perchlorates, where our DFT code's match a calculation with all the electrons."}, "notes": ["A Bader charge is not an oxidation state: in a salt it's usually smaller, and in an alloy it also counts how the atoms share the space.", "Our own script averages the atoms' charges, and gives any maximum of the density on a bond between two like atoms of a non-metal or metalloid to those atoms.", "Electrons between the atoms, as in an electride, count as an atom's unless the density has a maximum there.", "The values leave out spin–orbit coupling.", "The remaining notes are on the crystal's structure and ground state.", "The magnetic orders were compared without spin–orbit coupling, which is strong on Rh, and can change which is lowest."], "caution": "The crystal's structure or ground state is in some doubt; see the notes after the results.", "values": {"mean_charges_e": {"Rh": 0.24, "Pt": -0.16, "Zn": 0.8}, "mean_basin_volumes_Å3": {"Rh": 13.5, "Pt": 15.8, "Zn": 9.6}}, "structure": {"cell": {"a": 14.065, "b": 3.898, "c": 6.18, "beta": 105.4}, "sites": [["Rh", "4i", 0.2762, 0, 0.3676], ["Pt", "4i", 0.0926, 0, 0.4466], ["Pt", "4i", 0.1809, 0, 0.9148], ["Pt", "4i", 0.3637, 0, 0.8166], ["Pt", "4i", 0.4544, 0, 0.2714], ["Zn", "2a", 0, 0, 0]], "relaxed_in": "r²SCAN", "starting_structure": "a calculated one from the Alexandria database"}, "ground_state": {"method": "r²SCAN", "program": "our DFT code", "energy_above_hull_meV_per_atom": 18, "magnetic_order": "ferromagnetic", "kind_of_order_is_decided_in_this_method": false}, "notes_on_the_results": {"notes": ["The remaining notes are on the crystal's structure and ground state.", "The magnetic order is undecided, since the lowest states are too close to rank with confidence. DFT often gives a metal weak moments that the real one lacks, so this one's may not be real.", "Spin–orbit coupling takes the ground state's largest spin moment from 0.45 to 0.26 μB."]}, "run_times": {"this_property": ["Our DFT code, r²SCAN single point with Bader charges (11 atoms, 588 k-points, spin-polarised): 46 s on 16 vCPUs (AMD EPYC)."]}}